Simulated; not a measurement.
{"formula": "Hf3CoC", "space_group": "Cmcm", "property": "magnetic ground state among collinear orders", "method": {"name": "r²SCAN", "program": "dft", "known_error": "On metals of V to Ni other than oxides and halides in our tests, it told rightly whether a magnet has a net moment or is an antiferromagnet in 82 of 96, made strong magnets' net moments 14% too large on average, and gave moments to 13 of 22 that have no magnetic order. Its competing phases and elements may have used any of our builds. Put on one zero, their energies agreed within 0.13 meV per atom in nine of ten, but about one magnetic run in fifty ended in another state."}, "notes": ["The moments are spins alone, and a site's is that within a sphere whose radius is about 0.4 of its atom's shortest bond.", "A label such as Hf1 counts that element's sites, in the structure's order.", "The values with spin–orbit coupling rest on a further run, with no atom moved and the spins started along c. All the others leave it out.", "r²SCAN puts the magnetic metals Cr, Fe and Co too low in energy beside many of their compounds, so one that has been made can seem unstable, most of all where that element is among its competing phases.", "Plain r²SCAN's moments in the antiferromagnetic metals that we tested were about right where the measured ones are large, but 1 to 2 μB too high where those are about 2 μB or less. Plain r²SCAN also gives moments, small or large, to many metals that have no magnetic order."], "caution": "Some of these results are doubtful; see the notes after them.", "values": {"magnetic_order": "antiferromagnetic", "kind_of_order_is_decided_in_this_method": true, "net_moment_μB_per_formula_unit": 0.0, "site_moments_μB": {"Hf1": [0.04, -0.04], "Hf2": [0.06, -0.06], "Co": [0.93, -0.93]}, "with_spin_orbit": {"sizes_of_spin_moments_μB": {"Co": 0.93}}, "without_it_on_the_same_k_points": {"sizes_of_spin_moments_μB": {"Co": 0.94}}, "list_of_orders": [{"order": "the ground state's order (spins opposed in none of the Co–Co pairs at 3.27 Å, none at 4.67 Å and all at 5.82 Å)", "energy_meV_per_magnetic_atom": -15.3}, {"order": "spins opposed in none of the Co–Co pairs at 3.27 Å, all at 4.67 Å and none at 5.82 Å", "energy_meV_per_magnetic_atom": -7.1}, {"order": "spins opposed in none of the Co–Co pairs at 3.27 Å, half at 4.67 Å and all at 5.82 Å", "energy_meV_per_magnetic_atom": -4.0}, {"order": "spins opposed in none of the Co–Co pairs at 3.27 Å, half at 4.67 Å and none at 5.82 Å", "energy_meV_per_magnetic_atom": -0.3}, {"order": "parallel spins", "energy_meV_per_magnetic_atom": 0}, {"order": "spins opposed in all of the Co–Co pairs at 3.27 Å, half at 4.67 Å and half at 5.82 Å", "energy_meV_per_magnetic_atom": 31}]}, "structure": {"cell": {"a": 3.27, "b": 11.164, "c": 8.76}, "sites": [["Hf", "4c", 0, 0.0669, 0.25], ["Hf", "8f", 0, 0.3673, 0.0642], ["Co", "4c", 0, 0.7482, 0.25], ["C", "4a", 0, 0, 0]], "relaxed_in": "r²SCAN", "starting_structure": "a calculated one from the Open Quantum Materials Database"}, "ground_state": {"method": "r²SCAN", "program": "dft", "energy_above_hull_meV_per_atom": 71}, "notes_on_the_results": {"notes": ["By their coarse meshes of k-points, the list's energies can be several meV off.", "Spins are parallel out to 4.68 Å, and opposed in all of the Co–Co pairs at 5.82 Å and in none at 6.54 Å. The spins form alternating (010) layers, 5.6 Å apart.", "This is the lowest state found from 11 collinear starts. The list's distances and energies, per Co, are from rougher runs with fewer k-points, on the structure relaxed from parallel spins. With the two compared states relaxed and with the full k-points, this state lies 14.0 meV per Co below parallel spins. The list leaves out further states, from +2.6 up."]}}